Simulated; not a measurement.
{"formula": "RbK2CoO4", "space_group": "I-42m", "property": "relaxed structure and formation energy", "method": {"name": "r²SCAN+U (U = 2.3 eV on Co)", "program": "dft", "known_error": "On oxides and halides with a U in our tests, it missed measured formation enthalpies by 0.03 eV per atom and volumes by 1% on average. Its competing phases and elements may have used any of our builds. Put on one zero, their energies agreed within 0.13 meV per atom in nine of ten, but about one magnetic run in fifty ended in another state."}, "notes": ["A learned potential took the relaxation's first steps, and DFT finished it. No distortion of lower symmetry was looked for, except any that an order of spins or orbitals brings, so the crystal may be unstable against one.", "The hull is built from a list of measured and predicted phases of these elements, in the same method. Most of those were relaxed by a learned potential and then loosely by DFT, which in a few left the potential's cell as it was.", "The energies of the metals with a U, and of O₂, F₂ and Cl₂, each have a shift that is fitted to measured formation enthalpies.", "The formation energy is relative to bcc Rb, bcc K, Co's fitted energy and O₂'s fitted energy.", "Our list of phases has no other structure of this formula, so none was compared.", "Its gap is called direct or indirect in the zone of the magnetic cell, which is 4 times as large as the crystal's primitive cell and folds its bands.", "In our tests on oxides, the gap in r²SCAN with a U missed measured ones by 0.5 eV on average, and was about as often too wide as too narrow.", "r²SCAN+U can choose the wrong magnetic order, or give one to a crystal that really has none."], "caution": "Some of these results are doubtful; see the notes after them.", "values": {"formation_energy_eV_per_atom": -1.3, "energy_above_hull_meV_per_atom": 88, "band_gap_eV": 1.35, "gap_is_direct": false, "least_direct_gap_eV": 1.37, "density_g_per_cm3": 3.21, "volume_Å3_per_atom": 18.54, "magnetic_order": "antiferromagnetic", "kind_of_order_is_decided_in_this_method": true, "net_moment_μB_per_formula_unit": 0.0, "dimensions_of_bonding": 3, "is_polar": false, "nearest_neighbours_Å": {"Co–O": 1.73, "K–O": 2.58, "Rb–O": 3.05}, "neighbours": {"Rb": "8 O (4 at 3.05 and 4 at 3.28 Å)", "K": "4 O at 2.58 Å [KO₄, with angles of 100 and 132°]", "Co": "4 O at 1.73 Å [CoO₄ tetrahedron, angles 101 to 127°]", "O": "1 Co at 1.73 Å, 2 K at 2.58 Å and 2 Rb at 3.05 and 3.28 Å"}, "shortest_distances_of_other_pairs_Å": {"Rb–Co": 3.66, "K–K": 3.66, "Rb–K": 3.67, "K–Co": 3.67}, "lowest_mixture_of_other_formulas": [{"formula": "K6Co2O7", "space_group": "P2_1/c", "share_of_atoms": 0.625, "formation_energy_eV_per_atom": -1.456, "structure_is_from": "the Materials Project"}, {"formula": "Rb2CoO3", "space_group": "Cmce", "share_of_atoms": 0.25, "formation_energy_eV_per_atom": -1.4, "structure_is_from": "Alexandria"}, {"formula": "RbO2", "space_group": "I4/mmm", "share_of_atoms": 0.125, "formation_energy_eV_per_atom": -1.022, "structure_is_from": "the Materials Project"}], "energy_above_that_mixture_meV_per_atom": 88}, "structure": {"cell": {"a": 6.367, "c": 7.318}, "sites": [["Rb", "2a", 0, 0, 0], ["K", "4d", 0, 0.5, 0.25], ["Co", "2b", 0, 0, 0.5], ["O", "8i", 0.1725, 0.1725, 0.3949]], "relaxed_in": "r²SCAN+U (U = 2.3 eV on Co)", "before_relaxation": {"source": "a calculated one from the Alexandria database", "space_group": "I-42m", "cell": {"a": 6.409, "c": 7.637}, "sites": [["Rb", "2a", 0, 0, 0], ["K", "4d", 0, 0.5, 0.25], ["Co", "2b", 0, 0, 0.5], ["O", "8i", 0.1707, 0.1707, 0.3944]]}}, "notes_on_the_results": {"notes": ["Occupations of the d shells' natural orbitals, out of 1 for each spin, with U = 2.3 eV on Co: Co, majority 0.99 × 4, 0.70 and minority 0.52, 0.47 × 2, 0.41, 0.40.", "The electrons with a U may settle in several states, and this is the lowest that a search found in this cell."]}, "run_times": {"relaxation_and_ground_state": ["The learned potential PET-OMat, first guess at the structure, which DFT may not use (8 atoms): 7 s on 4 vCPUs (AMD EPYC).", "r²SCAN+U single point, 14 runs: from 5 s (8 atoms, 4×4×4 k-mesh, light settings) to 30 s (32 atoms, 16 k-points, spin-polarised, light settings) on 4 vCPUs, summing to 3.8 min.", "r²SCAN+U single point, 3 runs (spin-polarised): from 23 s (16 atoms, 128 k-points) to 38 s (16 atoms, 144 k-points) on 16 vCPUs (Intel Xeon), summing to 85 s.", "r²SCAN+U search for the lowest filling of the orbitals, 2 runs (spin-polarised, light settings): 40 s (32 atoms, 9 k-points) and 62 s (8 atoms, 16 k-points) on 4 vCPUs (Intel Xeon).", "r²SCAN+U relaxation, 2 runs (8 atoms): 10 s (4×4×4 k-mesh, 7 steps) and 41 s (75 k-points, spin-polarised, 6 steps) on 4 vCPUs.", "r²SCAN+U single point with band energies, 3 runs (32 atoms, 75 k-points, spin-polarised): from 35 s (bands at 6 k-points) to 80 s (bands at 37 k-points) on 16 vCPUs (Intel Xeon), summing to 2.8 min.", "Together these used 93 vCPU-minutes."]}}